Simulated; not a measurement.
{"formula": "Ir3Si5", "space_group": "P2_1/c", "property": "relaxed structure and formation energy", "method": {"name": "r²SCAN", "program": "our DFT code", "known_error": "On alloys and other crystals with few anions or none in our tests, it missed measured formation enthalpies by 0.05 eV per atom and volumes by 1.5% on average. Its competing phases and elements may have used one too. Put on one zero, their energies agreed within 0.13 meV per atom in nine of ten, but about one magnetic run in fifty ended in another state."}, "notes": ["A learned potential took the relaxation's first steps, and DFT finished it. No distortion of lower symmetry was looked for, except any that an order of spins or orbitals brings, so the crystal may be unstable against one.", "The values with spin–orbit coupling rest on a further run, with no atom moved. All the others leave it out. In our tests on six compounds, our DFT code and VASP differed by 0.01 eV per atom on average in the coupling's effect on the formation energy.", "The hull is built from a list of measured and predicted phases of these elements, in the same method. Most of those were relaxed by a learned potential and then loosely by DFT, which in a few left the potential's cell as it was.", "In our tests the cohesive energies of 22 transition metals missed by 0.4 eV per atom on average, and a compound carries its elements' errors in proportion.", "A label such as Ir1 counts that element's sites, in the structure's order.", "The formation energy is relative to fcc Ir and diamond Si.", "Our list of phases has no other structure of this formula, so none was compared.", "In an intermetallic compound, boride, carbide or silicide of a transition metal, the gap in r²SCAN can be too wide as well as too narrow."], "structure": {"cell": {"a": 6.427, "b": 14.223, "c": 11.563, "beta": 116.51}, "sites": [["Ir", "4e", 0.0491, 0.2475, 0.2557], ["Ir", "4e", 0.0801, 0.5432, 0.2725], ["Ir", "4e", 0.2332, 0.6642, 0.9941], ["Ir", "4e", 0.236, 0.6662, 0.6329], ["Ir", "4e", 0.4283, 0.0983, 0.1111], ["Ir", "4e", 0.4324, 0.0933, 0.6033], ["Si", "4e", 0.0482, 0.1495, 0.0912], ["Si", "4e", 0.0732, 0.1573, 0.4316], ["Si", "4e", 0.1339, 0.1094, 0.6716], ["Si", "4e", 0.1387, 0.1133, 0.8912], ["Si", "4e", 0.2569, 0.5105, 0.924], ["Si", "4e", 0.2587, 0.5123, 0.7052], ["Si", "4e", 0.328, 0.5566, 0.165], ["Si", "4e", 0.3507, 0.5627, 0.5086], ["Si", "4e", 0.3827, 0.7482, 0.8562], ["Si", "4e", 0.4473, 0.2197, 0.3066]], "relaxed_in": "r²SCAN", "before_relaxation": {"source": "a calculated one from the Materials Project", "space_group": "P2_1/c", "cell": {"a": 6.433, "b": 14.241, "c": 11.573, "beta": 116.5}, "sites": [["Ir", "4e", 0.0493, 0.2476, 0.256], ["Ir", "4e", 0.0799, 0.5432, 0.2724], ["Ir", "4e", 0.233, 0.6643, 0.9939], ["Ir", "4e", 0.2361, 0.6661, 0.6326], ["Ir", "4e", 0.4283, 0.0985, 0.1112], ["Ir", "4e", 0.4325, 0.0932, 0.6035], ["Si", "4e", 0.0484, 0.1495, 0.0915], ["Si", "4e", 0.0735, 0.1572, 0.4319], ["Si", "4e", 0.134, 0.1093, 0.6718], ["Si", "4e", 0.1386, 0.1132, 0.8913], ["Si", "4e", 0.2569, 0.5104, 0.9239], ["Si", "4e", 0.259, 0.5122, 0.7052], ["Si", "4e", 0.328, 0.5568, 0.165], ["Si", "4e", 0.3507, 0.5626, 0.5084], ["Si", "4e", 0.3825, 0.7481, 0.8557], ["Si", "4e", 0.4474, 0.2199, 0.3071]]}}, "values": {"formation_energy_eV_per_atom": -0.666, "energy_above_hull_meV_per_atom": 0, "cohesive_energy_eV_per_atom": 6.25, "band_gap_eV": 1.09, "gap_is_direct": false, "least_direct_gap_eV": 1.12, "density_g_per_cm3": 10.07, "volume_Å3_per_atom": 14.78, "magnetic_order": "none", "formation_energy_with_spin_orbit_eV_per_atom": -0.652, "band_gap_with_spin_orbit_eV": 1.03, "least_direct_gap_with_spin_orbit_eV": 1.07, "dimensions_of_bonding": 3, "is_polar": false, "nearest_neighbours_Å": {"Ir–Si": 2.32}, "neighbours": {"Ir1 and Ir3": "6 Si at 2.35 to 2.50 Å and 3 Ir at 2.89 to 3.01 Å", "Ir2": "8 Si at 2.43 to 2.66 Å and 2 Ir at 2.93 and 3.00 Å", "Ir4": "6 Si at 2.32 to 2.60 Å and 3 Ir (1 at 2.89, 1 at 2.94 and 1 at 3.02 Å)", "Ir5": "8 Si at 2.40 to 2.80 Å and 1 Ir at 2.93 Å", "Ir6": "7 Si at 2.38 to 2.50 Å and 2 Ir at 3.01 and 3.02 Å", "Si1 and Si3": "4 Ir at 2.36 to 2.57 Å and 4 Si at 2.53 to 2.84 Å", "Si2 and Si8": "4 Ir at 2.35 to 2.66 Å and 3 Si at 2.61 to 2.72 Å", "Si4": "4 Ir at 2.40 to 2.55 Å and 3 Si (1 at 2.53, 1 at 2.67 and 1 at 2.70 Å)", "Si5": "4 Ir (1 at 2.36, 1 at 2.38 and 2 at 2.46 Å) and 4 Si at 2.54 to 2.70 Å", "Si6 and Si7": "4 Ir at 2.32 to 2.50 Å and 5 Si at 2.54 to 2.72 Å", "Si9": "5 Ir at 2.44 to 2.60 Å and 1 Si at 2.60 Å", "Si10": "4 Ir (3 at 2.39 to 2.45 and 1 at 2.80 Å) and 3 Si (1 at 2.60, 1 at 2.67 and 1 at 2.84 Å)"}, "lowest_mixture_of_other_formulas": [{"formula": "Ir3Si4", "space_group": "Pnma", "share_of_atoms": 0.875, "formation_energy_eV_per_atom": -0.707, "structure_is_from": "the Materials Project"}, {"formula": "Si", "share_of_atoms": 0.125}], "energy_above_that_mixture_meV_per_atom": -48}, "measured": ["Measured: band gap 1.2 eV (direct, optical).", "Measured: density 10.17 g/cm³ (monoclinic)."], "notes_on_the_results": {"notes": ["The relaxed crystal is itself among the listed phases, one from the Materials Project, and the Materials Project or the COD lists a sample in its space group.", "No moments survive from a start with parallel spins.", "The band gap is indirect, from a point near k = (0.35, 0.44, 0.21) to a point near k = (0.36, 0.05, 0.18). At their nearest, the two edges' k-points lie 0.17 Å⁻¹ apart. The least direct gap lies at a point near k = (0.39, 0.17, 0.18). Here k is in the reciprocal axes of the conventional cell."]}, "run_times": {"relaxation_and_ground_state": ["The learned potential PET-MAD, first guess at the structure, which DFT may not use (64 atoms): 23 s on 4 vCPUs (Intel Xeon).", "Our DFT code, r²SCAN single point, 2 runs (64 atoms): 29 s (12 k-points, spin-polarised) and 31 s (48 k-points) on 16 vCPUs (AMD EPYC).", "Our DFT code, r²SCAN single point (64 atoms, 6 k-points): 32 s on 4 vCPUs (AMD EPYC).", "Our DFT code, r²SCAN relaxation (64 atoms, 12 k-points, 6 steps): 27 s on 16 vCPUs (AMD EPYC).", "Our DFT code, r²SCAN single point with band energies, 3 runs (64 atoms, 12 k-points): from 41 s (bands at 26 k-points) to 85 s (bands at 60 k-points) on 16 vCPUs (AMD EPYC), summing to 3.0 min.", "Our DFT code, r²SCAN+SOC single point with band energies (64 atoms, 6 k-points, bands at 17 k-points): 96 s on 16 vCPUs (AMD EPYC).", "Together these used 1.7 vCPU-hours."]}}